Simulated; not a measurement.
{"formula": "Cu3PSe3S", "space_group": "Cm", "property": "orbital make-up of the electronic states", "method": {"name": "r²SCAN, with Löwdin's projections of the states", "program": "our DFT code", "known_error": "In our tests on 61 crystals, our DFT code and VASP agreed within 0.05 eV on a centre and 1 point on a share nine times in ten, but another choice of orbitals often changes a share by 10 to 60% of itself, and typically moves a centre by 0.1 eV, or by 0.3 for an early metal's d and 0.7 for a metal's p."}, "notes": ["Our DFT code projects the states on free atoms' orbitals, made orthogonal by Löwdin's method, and our own script averages over energy, so counts and shares are approximate.", "A shell's centre is the mean energy of the middle 80% of its filled states, over all its element's atoms, and its marks are the means around their 10% and 90% points. Its count includes its share of the bonds, so a formally empty shell has one too.", "Energies are from the valence-band top, and states are counted down to −12 eV, or −17 for P 3p, Se 4p and S 3p. A shell may have gaps between its marks, so its centre is a mean and needn't be a level. Weight in a distant band can pull a mark far out, and the centre too.", "The shares of the highest filled and the lowest empty state are means over any states that are degenerate with them. Those within 0.3 eV can differ, since a flatter band nearby can outweigh that state.", "The rest of the states lies in shells that aren't named, such as most elements' outer s, or in no orbital, as between the atoms. Most metals' empty p shells aren't projected on, so their neighbours' counts and shares take in part of that weight.", "These states are calculated without spin–orbit coupling, which would split Se 4p.", "The remaining notes are on the crystal's structure and ground state.", "r²SCAN puts Cu's and Ag's filled d levels too high, so such a compound's gap is typically 0.6 to 1.1 eV too narrow, and can close."], "structure": {"cell": {"a": 7.631, "b": 7.695, "c": 6.525, "beta": 125.22}, "sites": [["Cu", "2a", 0, 0, 0], ["Cu", "4b", 0.0212, 0.2647, 0.5258], ["P", "2a", 0.5214, 0, 0.0083], ["Se", "2a", 0.1549, 0, 0.7592], ["Se", "4b", 0.1386, 0.2603, 0.2569], ["S", "2a", 0.6314, 0, 0.7751]], "relaxed_in": "r²SCAN", "starting_structure": "a calculated one from the Open Quantum Materials Database"}, "values": {"filled_shells": {"Cu 3d": {"electrons_per_atom": 9.8, "centre_eV": -2.29, "lower_mark_eV": -4.1, "upper_mark_eV": -1.1}, "P 3p": {"electrons_per_atom": 2.9, "centre_eV": null, "lower_mark_eV": null, "upper_mark_eV": -2.7}, "Se 4p": {"electrons_per_atom": 4.6, "centre_eV": -4.06, "lower_mark_eV": -6.9, "upper_mark_eV": -0.8}, "S 3p": {"electrons_per_atom": 4.7, "centre_eV": -4.86, "lower_mark_eV": -7.5, "upper_mark_eV": -1.2}}, "shares_within_0.3_eV_of_the_valence_band_top_percent": {"Cu 3d": 44, "Se 4p": 41, "S 3p": 10, "P 3p": 1, "the rest": 4}, "shares_within_0.3_eV_of_the_conduction_band_bottom_percent": {"Se 4p": 43, "S 3p": 11, "Cu 3d": 10, "P 3p": 1, "the rest": 35}, "shares_of_the_highest_filled_state_percent": {"Se 4p": 46, "Cu 3d": 41, "S 3p": 8, "P 3p": 1, "the rest": 4}, "shares_of_the_lowest_empty_state_percent": {"Se 4p": 38, "S 3p": 14, "Cu 3d": 10, "the rest": 38}}, "ground_state": {"method": "r²SCAN", "program": "our DFT code", "energy_above_hull_meV_per_atom": 11, "magnetic_order": "none"}, "notes_on_the_results": {"notes": ["Part of P 3p lies far down, among the s bands, which pull its lower mark down to −14.5 eV, and can pull its centre too, which comes out at −7.33 eV, so neither is given as a value.", "The remaining notes are on the crystal's structure and ground state.", "The crystal lies 11 meV per atom above another structure of this formula, one from our own calculations in space group Pmn2_1."]}, "run_times": {"this_property": ["Our DFT code, r²SCAN single point with density of states (8 atoms, 6×6×6 k-mesh, 1,584-point k-mesh for the density of states): 47 s on 16 vCPUs (AMD EPYC)."]}}